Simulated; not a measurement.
{"formula": "EuHAsO4", "space_group": "P2/c", "property": "band gap", "method": {"name": "HSE06, without phonons or spin–orbit coupling", "program": "our DFT code", "known_error": "In our tests on three rock-salt chalcogenides of divalent europium, HSE06's gap was 1 to 1.5 eV narrower than the measured one, and we have no test on its other compounds."}, "notes": ["With divalent europium this gap depends on the code: VASP's is usually about 0.3 eV narrower than our DFT code's.", "HSE06 with spin–orbit coupling isn't set up here for magnets.", "The remaining notes are on the crystal's structure and ground state.", "r²SCAN can make the volume of a compound of divalent Eu 5% too small.", "r²SCAN can choose the wrong magnetic order in a metal."], "caution": "The crystal's structure or ground state is in some doubt; see the notes after the results.", "values": {"band_gap_eV": 1.79, "gap_type": "direct", "valence_top_at": "Γ", "conduction_bottom_at": "Γ", "least_direct_gap_eV": 1.79, "band_gap_with_spin_orbit_eV": null}, "structure": {"cell": {"a": 4.832, "b": 6.074, "c": 5.891, "beta": 91.55}, "sites": [["Eu", "2e", 0, 0.2441, 0.25], ["H", "2b", 0.5, 0.5, 0], ["As", "2f", 0.5, 0.7864, 0.25], ["O", "4g", 0.26, 0.0808, 0.5936], ["O", "4g", 0.3136, 0.3939, 0.918]], "relaxed_in": "r²SCAN", "starting_structure": "a calculated one from the Open Quantum Materials Database"}, "ground_state": {"method": "r²SCAN", "program": "our DFT code", "energy_above_hull_meV_per_atom": 96, "band_gap_eV": 0.0, "magnetic_order": "ferromagnetic", "kind_of_order_is_decided_in_this_method": false}, "notes_on_the_results": {"notes": ["Both edges belong to the majority spin.", "The structure was relaxed as a metal's, since r²SCAN leaves it no gap.", "The remaining notes are on the crystal's structure and ground state.", "The magnetic order is undecided, since the lowest states are too close to rank with confidence.", "r²SCAN puts europium's filled 4f states too high, which often closes a gap, and then makes its magnetic order unreliable. In that functional the crystal's electrons nearly fill whole bands, so the real one may well be a semiconductor."]}, "run_times": {"this_property": ["Our DFT code, HSE06 single point with band energies (14 atoms, 90 k-points, bands at 8 k-points, spin-polarised): 48 s on 16 vCPUs (Intel Xeon)."]}}